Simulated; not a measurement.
{"formula": "MnGa2PuO8", "space_group": "Cmmm", "property": "effective masses", "method": {"name": "r²SCAN without spin–orbit coupling or phonons, as the bare bands' conductivity masses, averaged over each edge's carriers at 300 K", "program": "The DFT code and BoltzTraP2 26.3.1", "known_error": "We have no test on magnets or on f bands, whose masses depend strongly on the functional."}, "notes": ["A carrier's mass is the harmonic mean over directions.", "The distance to the next band is the least at one k-point, among the states within 0.1 eV of the edge.", "A density-of-states mass is that of one band with both spins which would hold as many carriers.", "The moments are held in their order, which a real crystal may have lost at 300 K. Another order, even of nearly the same energy, can halve or double a heavy mass.", "In reality an actinide's 5f bands are much changed by spin–orbit coupling and by correlation, which are left out, so the figures for any edge that is made of them are only a rough guide.", "Coordinates of k are in the reciprocal axes of the conventional cell.", "The remaining notes are on the crystal's structure and ground state.", "A partly filled 5f shell has several states in r²SCAN, and a calculation can end in one that is up to 0.1 eV per atom above the lowest, with another gap and another ranking of the magnetic orders.", "r²SCAN puts the filled 5f levels of plutonium too high and the empty ones too low, so the real gap may be much wider than r²SCAN's, as it was by 1.5 to 2 eV in our tests of three dioxides.", "r²SCAN can choose the wrong magnetic order, or give one to a crystal that really has none."], "caution": "Some of these results are doubtful; see the notes after them.", "structure": {"cell": {"a": 6.438, "b": 6.59, "c": 6.084}, "sites": [["Mn", "2a", 0, 0, 0], ["Ga", "4l", 0, 0.5, 0.2328], ["Pu", "2d", 0, 0, 0.5], ["O", "4g", 0.2967, 0, 0], ["O", "4h", 0.3164, 0, 0.5], ["O", "8n", 0, 0.1916, 0.2318]], "relaxed_in": "r²SCAN", "starting_structure": "a calculated one from the Alexandria database"}, "values": {"electron_mass_mₑ": 1.8, "electron_masses_by_direction_mₑ": {"along c": 1.4, "along a": 1.5, "along b": 3.5}, "electron_density_of_states_mass_mₑ": 1.2, "effective_density_of_conduction_states_at_300_K_per_cm3": 3.1e+19, "conduction_bottom_at": "zone-boundary point k = (0, 1, 0.5)", "distance_to_the_next_conduction_band_of_its_spin_eV": 0.35, "distance_to_the_conduction_bottom_of_the_other_spin_eV": 0.75, "hole_mass_mₑ": 1.9, "hole_masses_by_direction_mₑ": {"along c": 1.1, "along b": 1.9, "along a": 7.8}, "hole_density_of_states_mass_mₑ": 1.7, "effective_density_of_valence_states_at_300_K_per_cm3": 5.4e+19, "valence_top_at": "zone-boundary point k = (0, 1, 0)", "distance_to_the_next_valence_band_of_its_spin_eV": 0.16, "distance_to_the_valence_top_of_the_other_spin_eV": 0.45}, "ground_state": {"method": "r²SCAN", "program": "dft", "energy_above_hull_meV_per_atom": 96, "magnetic_order": "ferromagnetic", "kind_of_order_is_decided_in_this_method": false}, "notes_on_the_results": {"notes": ["HSE06 puts the valence top near k = (0, 0.5, 0), so the holes' masses may differ from these.", "The gap of these bands, 0.46 eV, is well under HSE06's, 1.87, so their edges may be other states than the real ones, or have other shapes.", "The real crystal may be a metal, without these band edges.", "The remaining notes are on the crystal's structure and ground state.", "The ground state's moments on plutonium are the spins alone, without the orbital moments that spin–orbit coupling brings. The real moments on plutonium, and their order, may be quite different, or they may vanish.", "The magnetic order is undecided, since the lowest states are too close to rank with confidence.", "The gap depends on the order: in r²SCAN and on the same k-points, another state, with opposed spins and no net moment, has a gap that is 0.23 eV wider."]}, "run_times": {"this_property": ["r²SCAN single point with band energies, 5 runs (12 atoms, 320 k-points, spin-polarised): from 16 s to 40 s (both of those: bands at 320 k-points) on 16 vCPUs, summing to 2.1 min.", "BoltzTraP2, band interpolation and Boltzmann transport (12 atoms, 5 bands, 555 irreducible k-points): 6 s on 4 vCPUs (Intel Xeon).", "Together these used 35 vCPU-minutes."]}}